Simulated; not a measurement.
{"formula": "Mg2TiO4", "space_group": "Fd-3m", "property": "band gap under pressure", "method": {"name": "r²SCAN, from cells of slightly less and more volume with the shape and atoms relaxed, at 0 K", "program": "dft", "known_error": "In our tests of r²SCAN on nine mostly stiff crystals without moments, the gap's dE/d ln V was on average 1.0 eV from the measured one and its dE/dP 7 meV per GPa, though a soft crystal's error per GPa can be many times that."}, "notes": ["The remaining notes are on the crystal's structure and ground state.", "In a wide-gap oxide of Ti, V, Nb, Ta, Mo or W, the gap in r²SCAN is typically 0 to 15% below the measured edge of absorption, by our tests."], "structure": {"origin_choice": 2, "cell": {"a": 8.378}, "sites": [["Mg", "16c", 0, 0, 0], ["Ti", "8b", 0.375, 0.375, 0.375], ["O", "32e", 0.2482, 0.2482, 0.2482]], "relaxed_in": "r²SCAN", "starting_structure": "a calculated one from the Open Quantum Materials Database"}, "values": {"gap_slope_with_pressure_meV_per_GPa": 14.8, "gap_slope_with_log_volume_eV": -2.48, "least_direct_gap_slope_with_log_volume_eV": -3.05, "hydrostatic_bulk_modulus_GPa": 167}, "measured": ["Measured: bulk modulus 166 GPa (cubic inverse spinel, powder, 300 K, high-pressure XRD).", "Measured: bulk modulus 152 GPa (cubic inverse spinel, ultrasonic measurements)."], "ground_state": {"method": "r²SCAN", "program": "dft", "energy_above_hull_meV_per_atom": 0, "band_gap_eV": 5.0, "magnetic_order": "none"}, "notes_on_the_results": {"notes": ["With 2% less and more volume (steps of 0.02 in ln V), and the shape and atoms relaxed, the pressure changes by +3.49 and −3.20 GPa, which is a bulk modulus of 167 GPa.", "The r²SCAN gap changes by +46 meV when squeezed and by −54 meV when stretched, so dE/d ln V is −2.48 eV and dE/dP is 14.8 meV per GPa.", "The least direct gap changes by +62 meV when squeezed and by −60 meV when stretched, so its dE/d ln V is −3.05 eV and its dE/dP is 18.3 meV per GPa."]}, "run_times": {"this_property": ["r²SCAN relaxation in a fixed cell, 2 runs (14 atoms, 7×7×7 k-mesh): 4 s (2 steps) and 7 s (3 steps) on 16 vCPUs (AMD EPYC).", "r²SCAN relaxation in a fixed cell (14 atoms, 7×7×7 k-mesh, 3 steps): 7 s on 4 vCPUs (AMD EPYC).", "r²SCAN single point with band energies, 3 runs (14 atoms, 4×4×4 k-mesh): from 6 s (bands at 22 k-points) to 7 s (bands at 23 k-points) on 4 vCPUs (AMD EPYC), summing to 19 s.", "Together these used 4.7 vCPU-minutes."]}}